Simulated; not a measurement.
{"formula": "Nb3Cr3N", "space_group": "Fd-3m", "property": "dilute substitutional solute", "of": {"solute": "Ir"}, "method": {"name": "r²SCAN supercell, relaxed in a fixed cell and corrected for its strain", "program": "dft", "known_error": "In pure non-magnetic metals, plain r²SCAN missed 22 measured heats of solution by 0.13 eV on average and up to 0.5, 32 changes of volume by 0.6 Å³ and up to 3.8, with transition metals' the worst, and 18 bindings with a vacancy by 0.07 eV and up to 0.2, and all three heats at saturation were 0.3 to 0.7 eV too high; no compound was checked; no magnet was checked in this functional."}, "notes": ["One atom of Ir took the place of one of Cr or Nb or N in a ferrimagnetic supercell of 56 atoms that repeats every 8.1 Å, and the atoms were relaxed in the fixed cell. Each of four unlike sites was calculated.", "An element's sites are numbered in the order in which the structure lists them.", "The remaining notes are on the crystal's structure and ground state.", "r²SCAN can give a metal moments that are too large, or that the real one lacks, and can choose the wrong order.", "r²SCAN puts the magnetic metals Cr, Fe and Co too low in energy beside many of their compounds, so this crystal's energy above the hull may be too high."], "caution": "Some of these results are doubtful; see the notes after them.", "structure": {"origin_choice": 2, "cell": {"a": 11.461}, "sites": [["Nb", "48f", 0.4326, 0.125, 0.125], ["Cr", "16c", 0, 0, 0], ["Cr", "32e", 0.2039, 0.2039, 0.2039], ["N", "16d", 0.5, 0.5, 0.5]], "relaxed_in": "r²SCAN", "starting_structure": "a calculated one from the Materials Project"}, "values": {"replaces": "Cr", "site": ["Cr", "32e", 0.2039, 0.2039, 0.2039], "heat_of_solution_from_its_element_eV": -1.52, "chemical_potential_of_the_replaced_atom_for_that_heat_from_its_element_eV": 0.0, "heat_of_solution_at_saturation_eV": 0.49, "change_of_volume_Å3_per_solute_atom": 5.7}, "ground_state": {"method": "r²SCAN", "program": "dft", "energy_above_hull_meV_per_atom": 107, "magnetic_order": "ferrimagnetic"}, "notes_on_the_results": {"notes": ["Its heat of solution on Cr2 is −1.52 eV, counted from fcc Ir (space group Fm-3m), so dissolving it gives off heat. By these energies the host lies above a mixture of other phases, and so can't grow in equilibrium. The conditions that those would set stand in for its growth, with a chemical potential, counted from the element at 0 K, of 0.00 eV for Cr. The heat would be −1.29 eV on Cr1, 1.32 eV on Nb and 2.23 eV on N. At saturation the heat on Cr2 is 0.49 eV, with chemical potentials, counted from the elements at 0 K, of −2.01 eV for Ir and 0.00 eV for Cr, in equilibrium with elemental Cr, elemental Nb and solid Nb₁₅Ir from our own calculations. That heat depends on how stable solid Nb₁₅Ir really is, for which only a predicted structure was used. The higher the heat at saturation, the less dissolves. The host lies 107 meV per atom above its competing phases of other formulas, and is taken as level with them for the chemical potentials, which is a convention: setting them by the host and some of those phases could move a heat by many times that much.", "With the Ir on Cr2, relaxing moves the nearest atoms: 6 Cr by 0.04 Å outwards on average; 6 Nb by 0.03 Å outwards on average. The Ir ends 0.04 Å off the site, and as nearest neighbours has 6 Cr at 2.54 to 2.60 Å and 6 Nb at 2.79 to 2.94 Å. By the cell's stress and the host's bulk modulus, each atom of Ir would swell the crystal by 5.7 Å³, or 43% of a mean atom's volume. For the fixed cell's strain, 0.02 eV has been taken off its energy there. The Ir has next to no moment. It changes the crystal's net moment by +1.39 μB.", "On Cr1 the Ir would change the volume by +4.4 Å³, has a moment of 0.16 μB along the host's, and has 6 Cr at 2.53 Å and 6 Nb at 2.91 Å. On Nb it would change the volume by −1.4 Å³, has next to no moment, and has 2 N at 2.28 Å and 2 Cr at 2.70 Å.", "With the Ir on N, a check fails. It changes the moments of atoms over 5.7 Å away by up to 0.4 μB, so the supercell has left the crystal's magnetic state. That bears only on a much dearer site's figure.", "No site between the atoms was calculated. Each cell was relaxed again after the Ir had been pushed 0.3 Å off its place, so that no symmetry could hold it. That lowered the cell's energy by 1.03 eV for the lone Ir on N, and the results above are for that form. A lower form may still have been missed. Zero-point motion and the entropy of vibrations are left out."]}, "run_times": {"this_property": ["Choice of a supercell: 2 s on 16 vCPUs (AMD EPYC).", "r²SCAN single point, 18 runs (spin-polarised): from 47 s (56 atoms, 25 k-points) to 9.0 min (56 atoms, 196 k-points) on 16 vCPUs, summing to 61 min.", "r²SCAN relaxation in a fixed cell, 13 runs (56 atoms, 25 k-points, spin-polarised): from 75 s to 7.3 min (both of those: 5 steps) on 16 vCPUs, summing to 35 min.", "Together these used 26 vCPU-hours.", "Its runs, timed or not, include those on the perfect crystal, but not any shared ones behind its elements' energies and its competing phases."]}}